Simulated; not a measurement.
{"formula": "Fe6AlSi", "space_group": "P4/mmm", "property": "surface energy and work function", "of": {"face": "(1 1 2)", "termination": "Fe6AlSi, with Fe6AlSi at 2.09 Å beneath it as cut"}, "method": {"name": "r²SCAN on a slab", "program": "dft", "known_error": "In our r²SCAN tests on four faces of Fe and Ni, work functions were 0.25 to 1.0 eV too low, and Fe's mean surface energy matched measurement; other magnets' are untested."}, "notes": ["The slab was started in the crystal's magnetic order, and no other was tried at the face.", "The surface stress is rough: in our test on one face of a metal, it went from 0.8 to 1.9 N/m with the mesh and the thickness.", "The moments are sizes, for each element's outermost atoms, however deep those lie. Each is within a sphere whose radius is about 0.4 of its atom's shortest bond, so a change in that bond at the face changes the value by that alone.", "The slab is bare and stoichiometric. A learned potential (PET-OMat) chose its cut and starting positions, from which r²SCAN relaxed it. A reconstruction may have been missed, and no other thickness was tried.", "The remaining notes are on the crystal's structure and ground state.", "r²SCAN puts the magnetic metals Cr, Fe and Co too low in energy beside many of their compounds, so one that has been made can seem unstable, most of all where that element is among its competing phases.", "r²SCAN can give a metal moments that are too large, or that the real one lacks, and can choose the wrong order."], "structure": {"cell": {"a": 3.609, "c": 7.251}, "sites": [["Fe", "1a", 0, 0, 0], ["Fe", "1b", 0, 0, 0.5], ["Fe", "4i", 0, 0.5, 0.2554], ["Al", "1c", 0.5, 0.5, 0], ["Si", "1d", 0.5, 0.5, 0.5]], "relaxed_in": "r²SCAN", "starting_structure": "a guess, made by putting other elements into another crystal's structure, and relaxing or resizing it with learned potentials", "slab": {"atoms": 40, "thickness_A": 10.4, "surface_cell": {"a": 5.1, "b": 8.87, "gamma": 90.0}}}, "values": {"surface_energy_J_per_m2": 2.13, "work_function_eV": 4.77, "tensile_surface_stress_averaged_over_directions_N_per_m": 2.6, "outer_atoms_move_out_from_slab_middle_A": {"Fe": {"least": -0.12, "greatest": 0.0}, "Al": 0.24, "Si": 0.12}, "moment_within_spheres_of_topmost_atoms_μB": {"Fe": 2.73}, "their_moment_within_spheres_in_the_crystal_μB": {"Fe": 2.57}}, "ground_state": {"method": "r²SCAN", "program": "dft", "energy_above_hull_meV_per_atom": 9, "magnetic_order": "ferromagnetic"}, "notes_on_the_results": {"notes": ["The cut breaks 26.5 Fe–Fe (2.53 to 2.59 Å), 13.3 Fe–Al (2.55 to 2.59 Å) and 13.3 Fe–Si (2.53 to 2.55 Å) bonds per nm², for the two new faces together."]}, "run_times": {"this_property": ["The learned potential PET-OMat, first guess at the structure, which DFT may not use (8 atoms): 9 s on 4 vCPUs (Intel Xeon).", "The learned potential PET-OMat, screening and relaxations of candidate slabs, 3 runs (at most 96 atoms): from 24 s (1 face) to 2.3 min (13 faces) on 16 vCPUs (AMD EPYC), summing to 3.2 min.", "r²SCAN relaxation in a fixed cell, 4 runs (spin-polarised, cell with vacuum): from 27 s (16 atoms, 100 k-points, 5 steps) to 1.7 min (40 atoms, 40 k-points, 5 steps) on 16 vCPUs (AMD EPYC), summing to 3.7 min.", "r²SCAN single point, 7 runs (spin-polarised): from 12 s (8 atoms, 2,025 k-points) to 86 s (40 atoms, 77 k-points, cell with vacuum) on 16 vCPUs (AMD EPYC), summing to 5.7 min.", "Together these used 3.4 vCPU-hours.", "These runs were for 4 cuts of its faces together."]}}